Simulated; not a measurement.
{"property": "how strain changes a point defect's energies", "host": "hcp Ru", "formula": "Ru", "defect": "Ag on a site of Ru", "symbol": "Ag_Ru", "method": "Plane-wave PAW DFT, in a supercell of 96 sites with 6×6×6 k-points, Methfessel–Paxton smearing of 0.2 eV and the defect's own symmetry, at 0 K and without vibrations, dispersion or spin–orbit coupling. It started on that site and was rattled and relaxed, and no other site was searched. PBEsol relaxed the atoms to 0.005 eV/Å without strain, and to 0.01 at each strain of the series. r²SCAN and RPBE each moved the atoms again, without strain. Each method has its own lattice and elastic constants, and its cutoff's middle is 390 eV in PBEsol, 450 eV in r²SCAN and 390 eV in RPBE. Each relaxed cell was searched for lower electronic states of that symmetry. A strained one starts from the unstrained structure and magnetic order, so another form may come lower under strain. Dipoles come from the stress less the perfect supercell's, averaged over the defect's own symmetry.", "known_error": "On about 4×4×4 k-points the main method (PBEsol, or RPBE in Fe, Co and Ni) missed 63 measured volumes of solutes and vacancies in elemental metals by just over 25% of their mean size on average, with every clear sign right, which narrowly fails a mark that was set beforehand. It was worst in iron and for both vacancies that were checked, whose contractions came out about twice the measured ones. No compound was checked. The series' departures from straight lines depend on the k-mesh, and are unsure.", "definitions": "Strain and stress are positive in tension. The conventional cell's a lies along x and its b in the plane of x and y, and tensors are listed as xx, yy, zz, yz, xz and xy. The elastic dipole is minus the formation energy's slope in the strain, with the atoms' chemical potentials fixed. The relaxation volume is that energy's slope in the pressure, where 1 Å³ is 6.24 meV/GPa. It's the crystal's change of volume at a fixed number of sites. An atom's listed neighbours are only its nearest, and may leave out bonds that are over about a tenth longer. Under biaxial strain the crystal is a film on the named plane with a free face, and under uniaxial stress a bar along the named direction with free sides, both by linear elasticity.", "notes": ["In this host the slopes under biaxial strain or uniaxial stress may depend on the k-mesh. In three of eight repeats on a finer k-mesh in non-cubic metals, a single defect's slope under biaxial strain or uniaxial stress moved by 12 to 17%, while its volume held."], "host_crystal": {"space_group": "P6_3/mmc", "a_b_c_Å": {"PBEsol": [2.691, 2.691, 4.247], "r²SCAN": [2.704, 2.704, 4.262], "RPBE": [2.734, 2.734, 4.312]}, "volume_per_atom_Å3": {"PBEsol": 13.32, "r²SCAN": 13.49, "RPBE": 13.96}, "bulk_modulus_GPa": {"PBEsol": 347, "r²SCAN": 338, "RPBE": 296}, "elastic_constants_in_PBEsol_GPa": {"C11": 630, "C12": 203, "C13": 189, "C33": 711, "C44": 209, "C66": 214}}, "structure_in_PBEsol": {"point_group_within_0.04_Å": "-6m2", "in_words": "One Ag has 12 Ru at 2.68 to 2.73 Å, and lies on a site of Ru, which in the perfect crystal has 12 neighbours at a mean 2.66 Å.", "nearest_atoms_Å": ["Ag 0.00 0.00 0.00", "Ru 1.36 -0.79 2.17", "Ru 1.36 -0.79 -2.17", "Ru 0.00 1.57 2.17", "Ru -1.36 -0.79 2.17", "Ru 0.00 1.57 -2.17", "Ru -1.36 -0.79 -2.17", "Ru -1.36 2.36 0.00", "Ru -2.73 0.00 0.00", "Ru 1.37 -2.36 0.00", "Ru 2.73 0.00 0.00", "Ru -1.37 -2.36 0.00", "Ru 1.36 2.36 0.00"]}, "Bader_charges_and_volumes_in_PBEsol": "Ag -0.14 e and 13.6 Å³", "elastic_dipole_eV": {"PBEsol": [5.2, 5.2, 7.6, 0.0, 0.0, 0.0], "r²SCAN": [5.5, 5.5, 8.2, 0.0, 0.0, 0.0], "RPBE": [5.6, 5.6, 8.1, 0.0, 0.0, 0.0]}, "relaxation_volume_Å3": {"PBEsol": 2.7, "r²SCAN": 3.0, "RPBE": 3.4}, "slopes_of_the_formation_energy": {"meV_per_%_of_biaxial_strain": {"(0 0 1)": {"PBEsol": -63, "r²SCAN": -65, "RPBE": -70}}, "meV_per_%_of_strain_under_uniaxial_stress": {"[1 0 0]": {"PBEsol": -23, "r²SCAN": -24, "RPBE": -26}}}, "agreement_of_the_methods": "Each of the defect's volumes and slopes has 3 methods. Of the 3 that aren't close to zero, they agree on every sign, and their range is a median 11% of the largest size.", "series_in_PBEsol": {"hydrostatic_pressure": {"volume_change_%": [-1.5, 0.0, 1.5], "pressure_GPa": [5.41, 0.0, -5.01], "defect": {"change_in_formation_energy_meV": [88, 0, -89], "mean_distance_from_Ag_to_its_12_nearest_Ru_Å": [2.689, 2.705, 2.721]}}, "biaxial_strain_on_(0 0 1)": {"strain_%": [-2.0, -1.0, 0.0, 1.0, 2.0], "stress_GPa": [-16.55, -7.79, 0.0, 6.87, 12.88], "volume_change_per_unit_strain": 1.47, "defect": {"change_in_formation_energy_meV": [122, 62, 0, -65, -136], "mean_distance_from_Ag_to_its_12_nearest_Ru_Å": [2.675, 2.69, 2.705, 2.72, 2.736]}}, "uniaxial_stress_along_[1 0 0]": {"strain_%": [-1.0, 0.0, 1.0], "stress_GPa": [-5.65, 0.0, 5.15], "volume_change_per_unit_strain": 0.54, "defect": {"change_in_formation_energy_meV": [21, 0, -26], "mean_distance_from_Ag_to_its_12_nearest_Ru_Å": [2.699, 2.705, 2.711]}}}, "run_times": ["PBEsol relaxation, in the DFT code (96 atoms): 31 s on 32 vCPUs (AMD EPYC).", "PBEsol relaxation and search for lower states of the perfect supercell, in the DFT code (96 atoms): 78 s on 32 vCPUs (AMD EPYC).", "PBEsol relaxation and search for lower states, in the DFT code (96 atoms): 234 s on 32 vCPUs (AMD EPYC).", "PBEsol relaxations and searches for lower states under strain of the perfect supercell, in the DFT code, 3 runs (96 atoms): 152 to 347 s each on 32 vCPUs (AMD EPYC).", "PBEsol relaxations and searches for lower states under strain, in the DFT code, 3 runs (96 atoms): 440 to 1,121 s each on 32 vCPUs (AMD EPYC).", "r²SCAN relaxation and search for lower states of the perfect supercell, in the DFT code (96 atoms): 107 s on 32 vCPUs (AMD EPYC).", "r²SCAN relaxation and search for lower states, in the DFT code (96 atoms): 380 s on 32 vCPUs (AMD EPYC).", "RPBE relaxation and search for lower states of the perfect supercell, in the DFT code (96 atoms): 71 s on 32 vCPUs (AMD EPYC).", "RPBE relaxation and search for lower states, in the DFT code (96 atoms): 277 s on 32 vCPUs (AMD EPYC)."]}